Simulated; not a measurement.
{"formula": "Ti3SnC", "space_group": "Cmcm", "property": "vacancy", "of": {"defect": "C vacancy", "charge": 0}, "method": {"name": "r²SCAN supercell, relaxed in a fixed cell", "program": "dft", "known_error": "In 25 pure metals the vacancy's energy was 0.3 eV from the measured one on average and up to 1.1 eV off; no alloy or metallic compound was checked, and of magnetic compounds only two oxides, whose O vacancies were 0.3 and 0.9 eV too high."}, "notes": ["It is in a supercell of 60 atoms that repeats every 9.5 Å.", "In the compound the chemical potential of C is at most its element's, and wherever it is lower, the vacancy costs less by as much.", "The values leave out spin–orbit coupling."], "values": {"formation_energy_with_its_atom_put_in_its_element_eV": 3.26, "the_same_with_no_atom_moved_eV": 3.37, "element_as": "graphite (space group P6_3/mmc)", "change_of_net_moment_muB": 0.0}, "structure": {"cell": {"a": 3.175, "b": 11.408, "c": 8.516}, "sites": [["Ti", "4c", 0, 0.0304, 0.25], ["Ti", "8f", 0, 0.3823, 0.0391], ["Sn", "4c", 0, 0.7448, 0.25], ["C", "4a", 0, 0, 0]], "relaxed_in": "r²SCAN", "starting_structure": "a calculated one from the Alexandria database"}, "ground_state": {"method": "r²SCAN", "program": "dft", "energy_above_hull_meV_per_atom": 0, "magnetic_order": "none"}, "notes_on_the_results": {"notes": ["Relaxing moves the nearest atoms: 6 Ti by 0.02 Å outwards on average.", "A learned potential (PET-OMat) gave DFT its first guess, and found no other low minimum by pushing the atoms around this vacancy."]}, "run_times": {"this_property": ["The learned potential PET-OMat, relaxations of a supercell with a vacancy (59 atoms, 1 defect position): 26 s on 16 vCPUs (Intel Xeon).", "r²SCAN relaxation in a fixed cell, 2 runs (3×3×3 k-mesh): 25 s (60 atoms, 4 steps) and 28 s (59 atoms, 5 steps) on 16 vCPUs (AMD EPYC).", "r²SCAN single point, 5 runs: from 8 s (10 atoms, 864 k-points) to 2.1 min (59 atoms, 3×3×3 k-mesh, spin-polarised) on 16 vCPUs, summing to 4.6 min.", "r²SCAN single point (10 atoms, 162 k-points): 11 s on 4 vCPUs (Intel Xeon).", "Together these used 95 vCPU-minutes.", "Its runs, timed or not, include those on the perfect crystal, but not any shared ones behind its element's energy."]}}